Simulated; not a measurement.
{"material": "amorphous HfO₂ on monolayer MoSe₂", "family": "amorphous insulators on monolayer channels", "design": {"channel": "MoSe2", "host": "Hf", "guest": null, "share": 0.3, "nitrogen": 0}, "what": "one periodic stack of amorphous HfO₂ and monolayer MoSe₂, with two interfaces", "formula": "Hf39Mo12H8O82Se24", "method": "A stack is periodic, with one perfect trigonal prismatic sheet of 12 formula units between the two faces of a film of the insulator. The film was melted and quenched alone by the learned potential PET-MAD, with every mass set to 25 u, and four hydrogens on each face, which extra anions balance (two H₂O in an oxide). Restraints kept it within 21 Å, the anions apart, and each hydrogen on an anion near its face. That potential, with D3's dispersion, laid the sheet on the film and set the stack's height. Then r²SCAN+rVV10 relaxed its atoms for up to about eight steps at Γ, and r²SCAN at one other k-point lined up the sheet and the film's middle by the potentials at their atoms. The insulator's edges are medians over 6 cells of the glass alone, which PET-MAD quenched and r²SCAN relaxed. They are from PBE0 with 1/ε∞ of exact exchange, in one snapshot of PET-MAD's zero-point and 300 K vibrations. The sheet is cut from the 2H crystal, as r²SCAN+rVV10 relaxes that. Its edges are the free sheet's in HSE06, each moved as spin–orbit coupling moves r²SCAN's. The code is our DFT code, but for the crystal, the spin–orbit shifts and the glass's ε∞, which are VASP's.", "check_against_measurements": {"summary": "This method failed its check, against 20 barriers for holes by photoemission on MoS₂ and WS₂ of one or more layers. A change of insulator was 1.31 eV off (root mean square), where 0.5 was allowed and predicting no change gives 1.28. The values were 1.0 eV off, and the worst, one each of TiO₂ and ZnO, 2.5 eV. Three changes of channel on silica were 0.95 eV off, against 0.57. Six conduction edges by internal photoemission were from 0.4 eV too low to 1.4 eV too high. These figures are from before hydrogen was tethered to the anions in the melt. The channel's gap, which the barrier for electrons subtracts, is unchecked, as are the density, the permittivity and the bonds.", "properties": {}}, "caveats": ["The barriers rest on the dipoles of the film's faces, which the potential and the assumed amount of hydrogen set, and the standard errors leave that out. The potential feels no long-range field, and nothing keeps a film unpolarised. So a stack's barriers are for the film's middle, between faces whose own can differ by 2 eV. An insulator that is grown on a sheet may meet it quite differently, and its screening of the sheet's gap isn't included.", "A stack has a gap if r²SCAN gives it over 0.3 eV at its one k-point. The others are averaged in, and the mean is unsound if they are the majority.", "By our own rule, a cell is partly crystallised if its cations' strongest Bragg peak is over half a perfect crystal's. Glassy ones have 0.15 to 0.4 of it, and some lie between.", "The hybrid's gaps of these glasses can miss those of real films by about 2 eV either way. Silica's is 9.9 eV against a measured 8.9 (Afanas'ev and Stesmans, 2000).", "The quick quench leaves defects in some films, such as molecules of water, or silicon with under four anions."], "this_stack": {"electron_barrier_ev": 2.171, "hole_barrier_ev": 2.261, "r2scan_gap_at_one_k_point_ev": 2.001}, "mean_of_all_stacks": {"electron_barrier_ev": 1.911, "hole_barrier_ev": 2.522, "percent_with_a_gap": 100.0}, "partly_crystallised": false, "strongest_bragg_peak_of_the_cations": 0.25, "closest_pair_across_without_hydrogen": {"atoms": "Se–O", "angstrom": 3.06}, "hydrogens_on_no_anion": 0, "quench_ps": 14.1, "structure_from_learned_potential": {"lattice_angstrom": [[11.46, 0.0, 0.0], [-5.73, 9.924, 0.0], [0.0, 0.0, 23.265]], "sites_fractional": [["Mo", 0.1833, 0.7068, 0.0682], ["Se", 0.85, 0.3734, 0.9981], ["Se", 0.8493, 0.3733, 0.1402], ["Mo", 0.3498, 0.041, 0.0681], ["Se", 0.0163, 0.708, 0.998], ["Se", 0.0173, 0.7063, 0.1405], ["Mo", 0.1832, 0.2078, 0.0694], ["Se", 0.8532, 0.8785, 0.0011], ["Se", 0.8505, 0.8744, 0.1417], ["Mo", 0.3505, 0.5411, 0.0688], ["Se", 0.0159, 0.2067, 0.9984], ["Se", 0.0182, 0.2093, 0.1414], ["Mo", 0.5173, 0.874, 0.0686], ["Se", 0.1833, 0.5397, 0.9975], ["Se", 0.184, 0.5412, 0.1398], ["Mo", 0.5155, 0.3734, 0.0688], ["Se", 0.1826, 0.0408, 0.9983], ["Se", 0.1848, 0.0422, 0.1405], ["Mo", 0.6835, 0.7091, 0.0697], ["Se", 0.3492, 0.3736, 0.9976], ["Se", 0.3504, 0.3748, 0.1402], ["Mo", 0.8512, 0.0428, 0.071], ["Se", 0.5176, 0.7078, 0.9976], ["Se", 0.516, 0.7077, 0.1401], ["Mo", 0.6827, 0.2067, 0.0692], ["Se", 0.3505, 0.8736, 0.997], ["Se", 0.3499, 0.8749, 0.138], ["Mo", 0.8504, 0.5404, 0.0691], ["Se", 0.5167, 0.208, 0.9975], ["Se", 0.515, 0.2063, 0.1396], ["Mo", 0.0182, 0.8748, 0.0704], ["Se", 0.6833, 0.542, 0.9984], ["Se", 0.6831, 0.5411, 0.1396], ["Mo", 0.0168, 0.3736, 0.0692], ["Se", 0.6857, 0.0409, 0.9987], ["Se", 0.6816, 0.0405, 0.141], ["Hf", 0.3969, 0.7024, 0.3275], ["Hf", 0.0636, 0.11, 0.6803], ["O", 0.1985, 0.0053, 0.2839], ["Hf", 0.2129, 0.2901, 0.5151], ["Hf", 0.307, 0.9444, 0.3246], ["Hf", 0.9126, 0.0884, 0.4021], ["O", 0.6589, 0.3968, 0.6098], ["O", 0.6205, 0.5831, 0.4612], ["O", 0.4883, 0.8786, 0.7785], ["O", 0.7226, 0.921, 0.3805], ["O", 0.1076, 0.02, 0.6166], ["O", 0.1051, 0.6323, 0.7274], ["O", 0.2938, 0.0372, 0.394], ["O", 0.1683, 0.2966, 0.7122], ["O", 0.4166, 0.3422, 0.4975], ["Hf", 0.1669, 0.4772, 0.7472], ["Hf", 0.9477, 0.6794, 0.7348], ["O", 0.2534, 0.6741, 0.4728], ["O", 0.5249, 0.2993, 0.7409], ["Hf", 0.665, 0.0293, 0.8043], ["O", 0.3068, 0.8647, 0.6879], ["O", 0.4774, 0.6328, 0.3877], ["O", 0.0192, 0.1317, 0.4955], ["O", 0.259, 0.8565, 0.5788], ["O", 0.7511, 0.0914, 0.7216], ["Hf", 0.3707, 0.8051, 0.5257], ["Hf", 0.0079, 0.3699, 0.5925], ["O", 0.2616, 0.4082, 0.8069], ["O", 0.3339, 0.8037, 0.2688], ["Hf", 0.705, 0.9279, 0.6688], ["Hf", 0.1709, 0.6849, 0.6384], ["Hf", 0.4941, 0.6987, 0.766], ["O", 0.9889, 0.5303, 0.4466], ["Hf", 0.5147, 0.2195, 0.8205], ["O", 0.212, 0.5685, 0.3538], ["O", 0.5162, 0.6362, 0.844], ["Hf", 0.9056, 0.8083, 0.6169], ["O", 0.9695, 0.174, 0.61], ["Hf", 0.6527, 0.211, 0.5929], ["O", 0.2634, 0.4055, 0.4433], ["O", 0.354, 0.0126, 0.8045], ["O", 0.9817, 0.3524, 0.7724], ["O", 0.7844, 0.65, 0.5538], ["O", 0.8385, 0.9019, 0.4859], ["O", 0.605, 0.3986, 0.8601], ["O", 0.6766, 0.0403, 0.6006], ["O", 0.5683, 0.5414, 0.7566], ["Hf", 0.936, 0.6432, 0.3754], ["Hf", 0.8221, 0.3022, 0.7299], ["Hf", 0.6635, 0.707, 0.3472], ["Hf", 0.1669, 0.1218, 0.3373], ["O", 0.9648, 0.2967, 0.4127], ["O", 0.5056, 0.2926, 0.4103], ["O", 0.9765, 0.7561, 0.4453], ["O", 0.8101, 0.4757, 0.7354], ["O", 0.4849, 0.1244, 0.3018], ["O", 0.0219, 0.8226, 0.5472], ["Hf", 0.6105, 0.4469, 0.5314], ["O", 0.2434, 0.1096, 0.7105], ["O", 0.8328, 0.2686, 0.5377], ["O", 0.8005, 0.0257, 0.8548], ["Hf", 0.6546, 0.5832, 0.8357], ["O", 0.293, 0.6534, 0.7919], ["O", 0.0435, 0.0131, 0.4027], ["Hf", 0.0376, 0.9494, 0.4836], ["Hf", 0.1884, 0.0381, 0.7972], ["Hf", 0.8132, 0.3134, 0.4483], ["O", 0.5554, 0.8312, 0.493], ["O", 0.4616, 0.1177, 0.6229], ["O", 0.7634, 0.7623, 0.8867], ["Hf", 0.1447, 0.4917, 0.4345], ["Hf", 0.8343, 0.0639, 0.5435], ["Hf", 0.6215, 0.3272, 0.3396], ["O", 0.1371, 0.4894, 0.6563], ["O", 0.8297, 0.3132, 0.6442], ["O", 0.6776, 0.2134, 0.7879], ["O", 0.0529, 0.9807, 0.8666], ["O", 0.0173, 0.0347, 0.7659], ["Hf", 0.4432, 0.4355, 0.4085], ["O", 0.6534, 0.1756, 0.3975], ["O", 0.314, 0.3024, 0.3496], ["O", 0.5623, 0.0794, 0.8721], ["O", 0.8084, 0.4375, 0.3699], ["O", 0.1103, 0.8335, 0.7809], ["O", 0.8826, 0.9322, 0.6764], ["O", 0.6517, 0.3612, 0.2559], ["O", 0.5957, 0.5004, 0.345], ["O", 0.4379, 0.8734, 0.3664], ["Hf", 0.4062, 0.1418, 0.4668], ["O", 0.6998, 0.8615, 0.7671], ["O", 0.5768, 0.2402, 0.5187], ["O", 0.0068, 0.1444, 0.3278], ["O", 0.7712, 0.4601, 0.4897], ["O", 0.8384, 0.7127, 0.7959], ["O", 0.5353, 0.585, 0.5684], ["O", 0.7701, 0.0948, 0.4652], ["Hf", 0.2738, 0.9973, 0.6393], ["O", 0.1, 0.397, 0.5173], ["O", 0.1246, 0.739, 0.3417], ["Hf", 0.9421, 0.6274, 0.5146], ["O", 0.0232, 0.5695, 0.579], ["O", 0.2287, 0.1003, 0.5036], ["Hf", 0.6409, 0.4645, 0.6888], ["O", 0.2524, 0.3715, 0.5908], ["O", 0.335, 0.2272, 0.8164], ["Hf", 0.6609, 0.7361, 0.5143], ["O", 0.846, 0.7258, 0.3372], ["O", 0.7617, 0.8738, 0.586], ["O", 0.5464, 0.75, 0.675], ["O", 0.3594, 0.5386, 0.7145], ["O", 0.0509, 0.7798, 0.6599], ["O", 0.5604, 0.7226, 0.285], ["O", 0.3346, 0.681, 0.5956], ["O", 0.4464, 0.9844, 0.4779], ["Hf", 0.5912, 0.978, 0.4232], ["Hf", 0.3907, 0.5439, 0.6271], ["Hf", 0.2834, 0.8204, 0.7703], ["O", 0.4535, 0.4138, 0.6622], ["Hf", 0.3582, 0.3473, 0.7423], ["O", 0.7972, 0.6596, 0.6754], ["Hf", 0.8634, 0.9099, 0.82], ["H", 0.668, 0.4436, 0.238], ["H", 0.158, 0.6722, 0.3431], ["H", 0.2913, 0.7738, 0.2318], ["H", 0.4913, 0.147, 0.2613], ["H", 0.0617, 0.9536, 0.9048], ["H", 0.7033, 0.7794, 0.9095], ["H", 0.6164, 0.1103, 0.9065], ["H", 0.3193, 0.4699, 0.8363]]}, "structure_after_r2scan": {"lattice_angstrom": [[11.46, 0.0, 0.0], [-5.73, 9.924, 0.0], [0.0, 0.0, 23.265]], "sites_fractional": [["Mo", 0.1699, 0.7627, 0.0728], ["Se", 0.8362, 0.4282, 0.0013], ["Se", 0.8375, 0.4289, 0.1445], ["Mo", 0.3355, 0.095, 0.0725], ["Se", 0.0031, 0.7626, 0.0016], ["Se", 0.0034, 0.7619, 0.1447], ["Mo", 0.1697, 0.2628, 0.0731], ["Se", 0.8372, 0.9307, 0.0029], ["Se", 0.8367, 0.9283, 0.1456], ["Mo", 0.3379, 0.5962, 0.0728], ["Se", 0.0026, 0.2614, 0.0017], ["Se", 0.0042, 0.2633, 0.1452], ["Mo", 0.5029, 0.9283, 0.0731], ["Se", 0.1702, 0.5954, 0.0015], ["Se", 0.1702, 0.5955, 0.1439], ["Mo", 0.5017, 0.427, 0.0734], ["Se", 0.1691, 0.096, 0.0016], ["Se", 0.1699, 0.0963, 0.1446], ["Mo", 0.6699, 0.7623, 0.0736], ["Se", 0.3367, 0.4287, 0.0015], ["Se", 0.3364, 0.4292, 0.1448], ["Mo", 0.8377, 0.0961, 0.0744], ["Se", 0.5044, 0.7629, 0.0013], ["Se", 0.5035, 0.7626, 0.1447], ["Mo", 0.6696, 0.2629, 0.0735], ["Se", 0.3366, 0.9286, 0.0011], ["Se", 0.3364, 0.9299, 0.144], ["Mo", 0.837, 0.595, 0.073], ["Se", 0.5027, 0.2614, 0.0013], ["Se", 0.5005, 0.2595, 0.1443], ["Mo", 0.0031, 0.9289, 0.0735], ["Se", 0.6681, 0.5931, 0.0026], ["Se", 0.6698, 0.5944, 0.1447], ["Mo", 0.0029, 0.4282, 0.0729], ["Se", 0.6717, 0.0962, 0.0034], ["Se", 0.6692, 0.0957, 0.1452], ["Hf", 0.3984, 0.6849, 0.3254], ["Hf", 0.0696, 0.0974, 0.6786], ["O", 0.2004, 0.9869, 0.282], ["Hf", 0.2178, 0.2742, 0.5147], ["Hf", 0.3096, 0.9266, 0.3219], ["Hf", 0.9141, 0.0689, 0.4022], ["O", 0.6593, 0.3804, 0.6088], ["O", 0.6259, 0.57, 0.4587], ["O", 0.4946, 0.8666, 0.7741], ["O", 0.7251, 0.9034, 0.3798], ["O", 0.1088, 0.0065, 0.6127], ["O", 0.1099, 0.6165, 0.7249], ["O", 0.2987, 0.0204, 0.3914], ["O", 0.1784, 0.2832, 0.7118], ["O", 0.4217, 0.3276, 0.4952], ["Hf", 0.1725, 0.4646, 0.7456], ["Hf", 0.9536, 0.6658, 0.7335], ["O", 0.2567, 0.6572, 0.4725], ["O", 0.5297, 0.2871, 0.7397], ["Hf", 0.6688, 0.0162, 0.8029], ["O", 0.3103, 0.8497, 0.6856], ["O", 0.4793, 0.6164, 0.3861], ["O", 0.0234, 0.1158, 0.4966], ["O", 0.2591, 0.8373, 0.5765], ["O", 0.7598, 0.0789, 0.721], ["Hf", 0.3744, 0.7892, 0.5247], ["Hf", 0.0068, 0.3555, 0.5919], ["O", 0.2728, 0.4016, 0.8064], ["O", 0.3304, 0.7819, 0.266], ["Hf", 0.7113, 0.9143, 0.6682], ["Hf", 0.1759, 0.6696, 0.6366], ["Hf", 0.4997, 0.6853, 0.7648], ["O", 0.992, 0.5149, 0.4464], ["Hf", 0.5192, 0.2068, 0.8193], ["O", 0.2145, 0.552, 0.3541], ["O", 0.5277, 0.6317, 0.8437], ["Hf", 0.9096, 0.7946, 0.6162], ["O", 0.9723, 0.1611, 0.6103], ["Hf", 0.654, 0.1949, 0.5916], ["O", 0.2668, 0.3903, 0.443], ["O", 0.3599, 0.9995, 0.8021], ["O", 0.9885, 0.3381, 0.7711], ["O", 0.7874, 0.6352, 0.5524], ["O", 0.8429, 0.8882, 0.4837], ["O", 0.6095, 0.3877, 0.8578], ["O", 0.6798, 0.0254, 0.6], ["O", 0.5739, 0.5299, 0.7567], ["Hf", 0.9399, 0.6255, 0.3755], ["Hf", 0.8278, 0.288, 0.7294], ["Hf", 0.6644, 0.6869, 0.3455], ["Hf", 0.1675, 0.1022, 0.3361], ["O", 0.9671, 0.2799, 0.4136], ["O", 0.5106, 0.2782, 0.4086], ["O", 0.9825, 0.7418, 0.4444], ["O", 0.8162, 0.4621, 0.7344], ["O", 0.489, 0.1088, 0.2988], ["O", 0.0245, 0.806, 0.5466], ["Hf", 0.6139, 0.4321, 0.5305], ["O", 0.2415, 0.0835, 0.7078], ["O", 0.8354, 0.2533, 0.5365], ["O", 0.8045, 0.0129, 0.8531], ["Hf", 0.6627, 0.5746, 0.8358], ["O", 0.2989, 0.6412, 0.7903], ["O", 0.049, 0.9984, 0.4029], ["Hf", 0.0423, 0.9346, 0.4838], ["Hf", 0.1924, 0.0221, 0.7951], ["Hf", 0.8132, 0.2967, 0.4474], ["O", 0.559, 0.8151, 0.4922], ["O", 0.4621, 0.0997, 0.6201], ["O", 0.7785, 0.7554, 0.8869], ["Hf", 0.1463, 0.4733, 0.4345], ["Hf", 0.838, 0.0495, 0.5429], ["Hf", 0.6246, 0.3093, 0.3384], ["O", 0.1422, 0.4721, 0.6541], ["O", 0.8296, 0.2978, 0.6437], ["O", 0.6801, 0.1993, 0.7853], ["O", 0.0572, 0.9589, 0.865], ["O", 0.0237, 0.0263, 0.7654], ["Hf", 0.4453, 0.4191, 0.4075], ["O", 0.6538, 0.1572, 0.3961], ["O", 0.3137, 0.2818, 0.3503], ["O", 0.5655, 0.0664, 0.87], ["O", 0.81, 0.419, 0.3704], ["O", 0.1153, 0.8173, 0.7797], ["O", 0.8891, 0.9183, 0.6762], ["O", 0.6613, 0.3593, 0.256], ["O", 0.5951, 0.482, 0.3432], ["O", 0.4431, 0.8575, 0.3636], ["Hf", 0.4111, 0.126, 0.4641], ["O", 0.7055, 0.8489, 0.7653], ["O", 0.5815, 0.224, 0.5166], ["O", 0.0066, 0.1241, 0.3275], ["O", 0.7743, 0.4458, 0.4887], ["O", 0.8429, 0.7003, 0.7937], ["O", 0.5389, 0.57, 0.5659], ["O", 0.7715, 0.0782, 0.4644], ["Hf", 0.273, 0.9796, 0.6368], ["O", 0.1061, 0.3818, 0.5185], ["O", 0.1281, 0.7237, 0.3416], ["Hf", 0.9456, 0.6128, 0.5137], ["O", 0.0237, 0.5535, 0.5789], ["O", 0.2352, 0.0851, 0.5015], ["Hf", 0.6473, 0.4521, 0.6882], ["O", 0.264, 0.3522, 0.5902], ["O", 0.3381, 0.2117, 0.8142], ["Hf", 0.6662, 0.7213, 0.5124], ["O", 0.8485, 0.7064, 0.338], ["O", 0.7687, 0.8614, 0.5849], ["O", 0.5552, 0.735, 0.6733], ["O", 0.3645, 0.5271, 0.7127], ["O", 0.0577, 0.7697, 0.6592], ["O", 0.5615, 0.7034, 0.2833], ["O", 0.3393, 0.666, 0.5947], ["O", 0.4488, 0.9673, 0.4763], ["Hf", 0.5933, 0.96, 0.4221], ["Hf", 0.3956, 0.5287, 0.6256], ["Hf", 0.2905, 0.8086, 0.7682], ["O", 0.4617, 0.4044, 0.6623], ["Hf", 0.3673, 0.339, 0.7428], ["O", 0.803, 0.6457, 0.6742], ["Hf", 0.8693, 0.8992, 0.8181], ["H", 0.6633, 0.4383, 0.2409], ["H", 0.1605, 0.6561, 0.3433], ["H", 0.2666, 0.7365, 0.2354], ["H", 0.4948, 0.1314, 0.2584], ["H", 0.0519, 0.9037, 0.8973], ["H", 0.7229, 0.7768, 0.9109], ["H", 0.6155, 0.0932, 0.9057], ["H", 0.3249, 0.4609, 0.8375]]}, "definitions": "The barrier for holes is the channel's valence edge less the insulator's, and that for electrons is the insulator's conduction edge less the channel's. By our own rule, the glass's valence edge passes over one filled level for every 20 anions, which in oxides usually puts it 0.2 to 0.7 eV under the highest, and with nitrogen can put it further. Its conduction edge passes over up to as many empty levels that are spread over fewer than ten atoms.", "run_times": ["r²SCAN and HSE06 on the channel in our DFT code, 2 runs (3 to 12 atoms): 10 to 58 s each on 16 vCPUs (AMD EPYC).", "melt, quench and vibrations of the glass with PET-MAD, 6 runs (99 atoms): 858 to 1,550 s each on 4 vCPUs (AMD EPYC, Intel Xeon).", "r²SCAN relaxation of the glass in our DFT code, 6 runs (99 atoms): 121 to 575 s each on 16 vCPUs (AMD EPYC, Intel Xeon).", "levels of the glass in our DFT code, once with HSE06 and twice with dielectric-dependent PBE0, 6 runs (99 atoms): 457 to 883 s each on 16 vCPUs (AMD EPYC, Intel Xeon).", "melt and quench of the film with PET-MAD, 16 runs (129 atoms): 1,407 to 2,046 s each on 4 vCPUs (AMD EPYC, Intel Xeon).", "relaxation of the sheet on the film with PET-MAD and D3, 16 runs (165 atoms): 597 to 823 s each on 4 vCPUs (AMD EPYC).", "r²SCAN+rVV10 relaxation of the stack in our DFT code, 16 runs (165 atoms): 107 to 408 s each on 16 vCPUs (AMD EPYC, Intel Xeon)."]}